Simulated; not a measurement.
{"formula": "Pt2NiAl", "space_group": "I4/mmm", "property": "orbital make-up of the electronic states", "method": {"name": "r²SCAN, with Löwdin's projections of the states", "program": "our DFT code", "known_error": "In our tests on 61 crystals, our DFT code and VASP agreed within 0.05 eV on a centre and 1 point on a share nine times in ten, but another choice of orbitals often changes a share by 10 to 60% of itself, and typically moves a centre by 0.1 eV, or by 0.3 for an early metal's d and 0.7 for a metal's p."}, "notes": ["Our DFT code projects the states on free atoms' orbitals, made orthogonal by Löwdin's method, and our own script averages over energy, so counts and shares are approximate.", "A shell's centre is the mean energy of the middle 80% of its filled states, over all its element's atoms, and its marks are the means around their 10% and 90% points. Its count includes its share of the bonds, so a formally empty shell has one too.", "Energies are from the Fermi level, and states are counted down to −12 eV, or −17 for Al 3p. A shell may have gaps between its marks, so its centre is a mean and needn't be a level. Weight in a distant band can pull a mark far out, and the centre too.", "Densities of states are of both spins, and are converged to about 5%, except beside narrow peaks and in dips. Those at the Fermi level are averaged over about 0.1 eV, so beside a steep edge they take in its tail.", "The rest of the states lies in shells that aren't named, such as most elements' outer s, or in no orbital, as between the atoms. Most metals' empty p shells aren't projected on, so their neighbours' counts and shares take in part of that weight.", "These states are calculated without spin–orbit coupling, which would split Pt 5d.", "The remaining notes are on the crystal's structure and ground state.", "r²SCAN can give a metal moments that are too large, or that the real one lacks, and can choose the wrong order."], "caution": "The crystal's structure or ground state is in some doubt; see the notes after the results.", "structure": {"cell": {"a": 3.937, "c": 7.042}, "sites": [["Pt", "4d", 0, 0.5, 0.25], ["Ni", "2a", 0, 0, 0], ["Al", "2b", 0, 0, 0.5]], "relaxed_in": "r²SCAN", "starting_structure": "a calculated one from the Alexandria database"}, "values": {"filled_shells": {"Pt 5d": {"electrons_per_atom": 9.0, "centre_eV": -3.95, "lower_mark_eV": -6.2, "upper_mark_eV": -1.5}, "Ni 3d": {"electrons_per_atom": 8.8, "centre_eV": -1.91, "lower_mark_eV": -4.4, "upper_mark_eV": -0.6}, "Al 3p": {"electrons_per_atom": 2.3, "centre_eV": -4.73, "lower_mark_eV": -7.8, "upper_mark_eV": -1.2}}, "states_at_the_fermi_level_per_eV_per_atom": 0.59, "mean_states_per_eV_per_atom_in_ranges_from_the_fermi_level": {"−1.5 to 0 eV": 1.0, "−0.3 to 0 eV": 0.69, "0 to 0.3 eV": 0.62, "0 to 1.5 eV": 0.38}, "shares_at_the_fermi_level_percent": {"Ni 3d": 50, "Pt 5d": 32, "Al 3p": 8, "the rest": 10}, "states_at_the_fermi_level_per_eV_per_atom_of_its_element": {"Pt 5d": 0.38, "Ni 3d": 1.18, "Al 3p": 0.18}}, "ground_state": {"method": "r²SCAN", "program": "our DFT code", "energy_above_hull_meV_per_atom": 24, "magnetic_order": "ferromagnetic", "kind_of_order_is_decided_in_this_method": false}, "notes_on_the_results": {"notes": ["Within 1.5 eV of the Fermi level the density of states, per eV and atom and averaged over about 0.1 eV, is highest (1.83) at −1.10 eV. It stays above half of that from −2.23 to −0.83 eV, which reaches beyond those 1.5 eV. Within 1.5 eV of the Fermi level it is lowest (0.25) at +0.90 eV.", "The remaining notes are on the crystal's structure and ground state.", "The crystal lies 24 meV per atom above another structure of this formula, one from Alexandria in space group P4/mmm.", "The magnetic order is undecided, since an order that lay near or below parallel spins in rougher runs has no final run on this structure.", "A distortion to a lower symmetry strains the crystal by up to 0.4% and shifts atoms by up to 0.02 Å, which is averaged out in the structure that is given."]}, "run_times": {"this_property": ["Our DFT code, r²SCAN single point with density of states (8 atoms, 800 k-points, 25×25×25 k-mesh for the density of states, spin-polarised): 7.4 min on 16 vCPUs (Intel Xeon)."]}}